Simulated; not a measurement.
{"formula": "MgZnS2", "space_group": "R3m", "property": "Raman spectrum", "method": {"name": "harmonic modes at Γ, from force constants, Born charges and Raman tensors by perturbation theory in r²SCAN, with Placzek's formula for a powder's areas at 532 nm and 300 K, off resonance", "program": "The DFT code, with our own scripts for the modes, their symmetries and their areas", "known_error": "In our tests on 40 insulators, half of 110 measured Raman lines were met within 1.4%, and nine in ten within 7%; the line of largest area was the one that is measured strongest in 8 of 10 crystals (whose spectra we took from memory), and no efficiency was set against a measured one."}, "notes": ["Strongest means of largest area. Widths aren't calculated, and a narrow line may stand taller.", "Only a few kinds of bond are examined in naming a mode's motion, so it may also stretch others.", "Stability away from Γ wasn't calculated.", "The remaining notes are on the crystal's structure and ground state.", "The gap in r²SCAN is typically 20 to 30% too narrow, by our tests."], "caution": "Some of these results are doubtful; see the notes after them.", "values": {"lines_allowed_by_symmetry": 6, "strongest_line_cm-1": 78, "strongest_line_percent_of_area": 66, "strongest_line_efficiency_1e-9_per_cm_per_sr": 61, "total_efficiency_1e-9_per_cm_per_sr": 93, "lines": [{"frequency_cm-1": 78, "symmetry": "E", "area_percent_of_strongest": 100, "kinetic_energy_and_motion": "S 42%, Zn 29%, Mg 28%"}, {"frequency_cm-1": 229, "symmetry": "A1", "area_percent_of_strongest": 18, "kinetic_energy_and_motion": "Zn 53%, S 32%; stretches Zn–S"}, {"frequency_cm-1": 250, "symmetry": "E", "area_percent_of_strongest": 13, "kinetic_energy_and_motion": "S 72%, Zn 28%; stretches Zn–S"}, {"frequency_cm-1": 316, "symmetry": "A1", "area_percent_of_strongest": 5, "kinetic_energy_and_motion": "S 90%; stretches Zn–S"}, {"frequency_cm-1": 346, "symmetry": "A1", "area_percent_of_strongest": 5, "kinetic_energy_and_motion": "Mg 64%, S 36%; stretches Mg–S"}, {"frequency_cm-1": 364, "symmetry": "E", "area_percent_of_strongest": 9, "kinetic_energy_and_motion": "Mg 56%, S 44%; stretches Mg–S"}], "optical_modes_by_where_symmetry_allows_them": {"Raman and infrared": "3A1 + 3E"}, "mean_electronic_permittivity": 4.56}, "structure": {"cell": {"a": 3.904, "c": 19.182}, "sites": [["Mg", "3a", 0, 0, 0], ["Zn", "3a", 0, 0, 0.4997], ["S", "3a", 0, 0, 0.378], ["S", "3a", 0, 0, 0.8721]], "relaxed_in": "r²SCAN", "starting_structure": "a calculated one from the Alexandria database"}, "ground_state": {"method": "r²SCAN", "program": "dft", "energy_above_hull_meV_per_atom": 34, "magnetic_order": "none"}, "notes_on_the_results": {"notes": ["For the three strongest lines, the sites with at least 15% of the kinetic energy are: S1 (35%), Zn (29%) and Mg (28%) in the E line at 78 cm⁻¹; Zn (53%) and S2 (29%) in the A1 line at 229 cm⁻¹; S2 (71%) and Zn (28%) in the E line at 250 cm⁻¹. An element's sites are numbered in the structure's order.", "With a least direct gap of only 3.03 eV in r²SCAN, the Raman strengths are rough, and in our test a gap of 1.2 eV gave ZnO the wrong strongest line. They grow fast as a gap narrows, so any error in the gap shows in them, and a laser of 2.33 eV that is near the real gap, or above it, gives other strengths, by resonance.", "Polar modes are given at their transverse frequencies, with only the Raman area that is scattered within about 15 cm⁻¹ of those. Their longitudinal and oblique waves scatter at other frequencies, up to 415 cm⁻¹, and are left out of the lines, the total and the shares."]}, "run_times": {"this_property": ["r²SCAN DFPT Γ-point phonons, permittivity and Born charges with their ground state (4 atoms, 108 k-points, 256-point k-mesh for the density and further k-points of its own for the field's response): 33 s on 4 vCPUs (Intel Xeon).", "r²SCAN DFPT Raman tensors and χ⁽²⁾ with their ground state (4 atoms, 4×4×4 k-mesh, 9×9×9 k-mesh for the density and further k-points of its own for the field's response): 24 s on 16 vCPUs (Intel Xeon).", "Together these used 8.6 vCPU-minutes."]}}